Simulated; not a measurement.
{"material": "ErSi on GaN(000-1)", "family": "contacts to nitride semiconductors", "design": {"semiconductor": "GaN", "face": "(000-1)", "contact": "ErSi"}, "name": "ErSi on GaN(000-1)", "semiconductor": "GaN", "semiconductor_face": "(000-1)", "contact": "ErSi", "contact_structure": "CrB type", "contact_space_group": "Cmcm", "spin": "none, so any magnetic order is left out", "terminating_element": null, "segregated_element": null, "method": "Periodic cells of alternating semiconductor and contact, each with two interfaces and its own orientation of the contact, which takes the strain. The learned potential PET-MAD chose each cell's endings and arrangement. Our DFT code then relaxed all but the semiconductor's middle in r²SCAN (PAW, 480 eV). That build's own runs of the bulk crystals set its energies and levels against tables of the crystals' lattices, energies of formation and HSE06 band edges. A barrier joins r²SCAN's Fermi level to the bulk's HSE06 band edges through the electrostatic potential in that middle, with spin–orbit coupling in the valence edge. It is the named face's, and the interface energy is the mean of that face's and the opposite one's. The interface energy is against the bulk semiconductor and the strained contact, whose strain energy is the learned potential's, at the chemical potentials given, which are in the middle of any range that is left free, and against the pure element for any added atoms. That with no reservoir has each cell at the potentials that favour it least, of those that the two crystals allow. A relaxation has settled once its forces are under 0.12 eV/Å and the next step promises under 0.03 eV, or once they are under 0.35 eV/Å and two steps have gained under 0.03 eV.", "check_against_measurements": {"summary": "This method failed its comparison with measurements on such contacts. Against published electron barriers of 13 contacts on GaN and AlN, it was 1.16 eV off (root mean square), though studies of n-type and p-type layers differ by more than that among themselves. Within one study, the difference between two contacts was 1.00 eV off, which is worse than the 0.42 eV of predicting none. AlGaN₂, BN, most compounds and interface energies are unchecked. That comparison came before the search was made to favour stoichiometric faces, and a rerun of most of its cases was still worse than predicting none. The calculated gaps of GaN and AlN are 3.15 and 5.61 eV, against a measured 3.43 (Liu et al., MRS Proceedings) and 6.02 (Physical Review B 82, 075208, 2010). So these values are this method's, and aren't known to be a real contact's.", "properties": {}}, "notes": ["on this polar face the barrier is rough, as the potential's slope in the semiconductor's middle is followed in a straight line to the face", "the 4f electrons of Er are held in the core, as for a trivalent atom", "every interface is clean and at 0 K; the search lets the outer 3 to 4 Å of each crystal mix, which for a reactive metal can take up most or all of the contact, as that may be only 11 Å thick", "the search is short and can miss the lowest arrangement, and the barriers have no image lowering or band bending", "the k-mesh is shifted to leave out the zone's centre, so states at a band's very edge aren't sampled; a negative barrier means that the Fermi level lies in the band, and its size is rough", "VASP supplied the band edges' small steps from the k-mesh to the true extrema, and the spin–orbit shift", "the learned potential was given Y in place of Er", "in choosing the cells, any more or less N than a stoichiometric face has was priced at whichever end of the semiconductor's range of chemical potentials favours it least", "the search could add or remove outer atoms, so the element that meets the contact needn't be the one that usually ends this face"], "caution": "Some of these results are doubtful; see the notes after them.", "electron_barrier_eV": 1.07, "hole_barrier_eV": 2.08, "hse06_band_gap_eV": 3.15, "interface_energy_J_per_m2": 0.53, "interface_energy_with_no_reservoir_J_per_m2": 1.44, "values_are": "means over the cells", "cells_without_a_result": 0, "barrier_standard_error_eV": 0.16, "barrier_standard_error_is": "from the 0.27 eV by which such a contact's cells usually scatter", "chemical_potentials_against_the_elements_eV": {"Ga": -0.65, "N": -0.65, "Er": -0.88, "Si": -0.88}, "cells": [{"contact_face": "(010)", "contact_strains_percent": [-0.0, -3.7], "area_angstrom2": 61.6, "formula": "Er24Ga56N63Si18", "electron_barrier_eV": 0.94, "hole_barrier_eV": 2.22, "interface_energy_J_per_m2": 0.21, "rough_electron_barrier_at_the_opposite_face_eV": 0.77, "depth_of_the_deepest_atom_whose_bonding_differs_from_the_bulks_angstrom": 5.4, "k_mesh": [4, 4, 1], "largest_force_eV_per_angstrom": 0.107, "relaxation_settled": true, "thickest_mixed_layer_angstrom": 2.0, "contact_atoms": 42, "contact_atoms_over_3.6_angstrom_from_the_semiconductors": 23, "structure_from_the_learned_potential": {"lattice_angstrom": [[6.377, 5.523, 0.0], [-7.971, 2.761, 0.0], [2.639, 0.148, 37.278]], "species": ["Si", "Si", "Si", "Si", "Er", "Er", "Er", "Er", "N", "N", "N", "Er", "Er", "N", "N", "Er", "Er", "Ga", "Ga", "Ga", "N", "N", "N", "N", "N", "N", "Ga", "Ga", "N", "Ga", "Ga", "Ga", "Ga", "Ga", "Ga", "Ga", "Ga", "Ga", "N", "N", "N", "N", "N", "N", "N", "Ga", "Ga", "Ga", "Ga", "Ga", "Ga", "Ga", "N", "N", "N", "N", "N", "N", "N", "Ga", "Ga", "Ga", "Ga", "Ga", "Ga", "Ga", "N", "N", "N", "N", "N", "N", "N", "Ga", "Ga", "Ga", "Ga", "Ga", "Ga", "Ga", "N", "N", "N", "N", "N", "N", "N", "Ga", "Ga", "Ga", "Ga", "Ga", "Ga", "Ga", "N", "N", "N", "N", "N", "N", "N", "Ga", "Ga", "Ga", "Ga", "Ga", "Ga", "Ga", "N", "N", "N", "N", "N", "N", "N", "Ga", "Ga", "Ga", "Ga", "Ga", "Ga", "Ga", "N", "N", "N", "N", "N", "N", "N", "Si", "Si", "Er", "Er", "Er", "Er", "N", "N", "Er", "Er", "Er", "Er", "Si", "Si", "Si", "Si", "Si", "Si", "Si", "Si", "Er", "Er", "Er", "Er", "Er", "Er", "Er", "Er", "Si", "Si", "Si", "Si"], "cartesian_positions_angstrom": [[3.496, 3.885, -14.392], [-0.485, 5.235, -14.098], [-5.677, 3.238, -14.066], [-1.635, 1.875, -13.99], [-1.976, 7.63, -13.32], [2.146, 6.282, -13.307], [-3.115, 4.326, -13.136], [1.058, 2.917, -13.081], [3.759, 3.74, -12.673], [1.484, 6.642, -11.317], [-1.558, 7.401, -11.128], [-0.415, 5.311, -11.041], [-1.612, 2.041, -10.78], [0.507, 2.781, -10.835], [-2.582, 4.23, -10.834], [-6.018, 3.068, -10.904], [4.472, 3.755, -10.554], [1.894, 6.4, -9.424], [-2.998, 3.82, -8.792], [0.392, 3.353, -8.774], [3.658, 5.544, -9.359], [-4.666, 2.845, -9.058], [0.316, 5.321, -8.925], [-1.434, 2.64, -8.327], [-3.003, 5.528, -7.745], [1.822, 2.748, -7.595], [-1.476, 0.721, -7.998], [-1.008, 6.165, -7.694], [-7.736, 2.67, -7.513], [3.342, 4.048, -7.697], [-5.825, 3.451, -7.624], [-4.823, 2.751, -5.568], [-3.153, 5.486, -5.574], [-1.572, 2.768, -5.368], [-0.015, 5.577, -5.573], [0.038, -0.013, -5.504], [1.594, 2.766, -5.556], [3.207, 5.483, -5.605], [-6.414, 3.721, -4.821], [3.212, 3.626, -4.894], [-3.174, 3.663, -4.93], [-1.646, 6.459, -4.832], [-1.581, 0.925, -4.929], [0.009, 3.703, -4.928], [1.626, 6.42, -4.891], [-6.377, 3.682, -2.917], [3.188, 3.682, -2.917], [-3.188, 3.682, -2.917], [-1.594, 6.443, -2.917], [-1.594, 0.92, -2.917], [0.0, 3.682, -2.917], [1.594, 6.443, -2.917], [-4.783, 2.761, -2.277], [-3.188, 5.522, -2.277], [-1.594, 2.761, -2.277], [0.0, 5.522, -2.277], [0.0, 0.0, -2.277], [1.594, 2.761, -2.277], [3.188, 5.522, -2.277], [-4.783, 2.761, -0.32], [-3.188, 5.522, -0.32], [-1.594, 2.761, -0.32], [0.0, 5.522, -0.32], [0.0, 0.0, -0.32], [1.594, 2.761, -0.32], [3.188, 5.522, -0.32], [-6.377, 3.682, 0.32], [3.188, 3.682, 0.32], [-3.188, 3.682, 0.32], [-1.594, 6.443, 0.32], [-1.594, 0.92, 0.32], [0.0, 3.682, 0.32], [1.594, 6.443, 0.32], [-6.377, 3.682, 2.277], [3.188, 3.682, 2.277], [-3.188, 3.682, 2.277], [-1.594, 6.443, 2.277], [-1.594, 0.92, 2.277], [0.0, 3.682, 2.277], [1.594, 6.443, 2.277], [-4.783, 2.761, 2.917], [-3.188, 5.522, 2.917], [-1.594, 2.761, 2.917], [0.0, 5.522, 2.917], [0.0, 0.0, 2.917], [1.594, 2.761, 2.917], [3.188, 5.522, 2.917], [-4.783, 2.764, 4.867], [-3.19, 5.53, 4.864], [-1.587, 2.76, 4.866], [-0.0, 5.522, 4.866], [-0.003, 0.006, 4.867], [1.595, 2.765, 4.871], [3.191, 5.524, 4.867], [-6.38, 3.682, 5.509], [3.188, 3.685, 5.518], [-3.182, 3.687, 5.492], [-1.594, 6.448, 5.504], [-1.597, 0.922, 5.524], [0.0, 3.684, 5.518], [1.595, 6.442, 5.502], [-3.162, 3.69, 7.426], [-1.593, 6.454, 7.444], [1.603, 6.438, 7.445], [-6.385, 3.688, 7.457], [0.003, 3.684, 7.471], [3.177, 3.69, 7.472], [-1.612, 0.916, 7.48], [-4.756, 2.775, 8.041], [-0.007, 5.54, 8.094], [-3.182, 5.523, 8.088], [1.591, 2.756, 8.107], [-1.595, 2.763, 8.115], [6.368, 5.518, 8.119], [3.173, 5.523, 8.142], [-4.746, 2.734, 9.944], [-3.226, 5.548, 10.011], [0.04, 5.562, 10.031], [-0.026, 0.035, 10.062], [-1.533, 2.751, 10.063], [1.596, 2.726, 10.066], [3.114, 5.526, 10.121], [-6.333, 3.623, 10.648], [0.027, 3.717, 10.677], [3.178, 3.655, 10.709], [1.549, 6.528, 10.768], [-1.618, 6.448, 10.758], [-3.14, 3.696, 10.741], [-1.613, 0.92, 10.745], [-2.826, 3.816, 12.536], [-1.84, 6.27, 12.552], [-5.909, 2.749, 12.659], [0.268, 4.145, 12.872], [-2.036, 0.831, 12.954], [3.214, 3.184, 12.976], [1.258, 2.102, 13.381], [2.44, 5.197, 13.442], [-1.785, 6.771, 15.465], [-3.009, 3.377, 15.47], [0.981, 1.932, 15.526], [2.184, 5.441, 15.567], [-5.592, 2.324, 16.298], [-1.609, 0.931, 16.257], [-4.382, 5.763, 16.317], [-0.414, 4.371, 16.282], [0.172, 6.111, 17.853], [4.183, 4.731, 17.858], [-4.986, 4.039, 17.873], [-1.024, 2.655, 17.852], [-7.587, 3.002, 18.6], [-3.602, 1.625, 18.603], [1.578, 3.691, 18.618], [-2.402, 5.073, 18.592], [0.198, 6.094, 20.849], [4.151, 4.735, 20.879], [-4.989, 4.051, 20.885], [-1.008, 2.657, 20.89], [-7.548, 3.064, 21.589], [-3.61, 1.631, 21.642], [1.579, 3.678, 21.642], [-2.416, 5.016, 21.567]]}, "structure_relaxed_in_r2scan": {"lattice_angstrom": [[6.377, 5.523, 0.0], [-7.971, 2.761, 0.0], [2.579, 0.108, 36.909]], "species": ["Si", "Si", "Si", "Si", "Er", "Er", "Er", "Er", "N", "N", "N", "Er", "Er", "N", "N", "Er", "Er", "Ga", "Ga", "Ga", "N", "N", "N", "N", "N", "N", "Ga", "Ga", "N", "Ga", "Ga", "Ga", "Ga", "Ga", "Ga", "Ga", "Ga", "Ga", "N", "N", "N", "N", "N", "N", "N", "Ga", "Ga", "Ga", "Ga", "Ga", "Ga", "Ga", "N", "N", "N", "N", "N", "N", "N", "Ga", "Ga", "Ga", "Ga", "Ga", "Ga", "Ga", "N", "N", "N", "N", "N", "N", "N", "Ga", "Ga", "Ga", "Ga", "Ga", "Ga", "Ga", "N", "N", "N", "N", "N", "N", "N", "Ga", "Ga", "Ga", "Ga", "Ga", "Ga", "Ga", "N", "N", "N", "N", "N", "N", "N", "Ga", "Ga", "Ga", "Ga", "Ga", "Ga", "Ga", "N", "N", "N", "N", "N", "N", "N", "Ga", "Ga", "Ga", "Ga", "Ga", "Ga", "Ga", "N", "N", "N", "N", "N", "N", "N", "Si", "Si", "Er", "Er", "Er", "Er", "N", "N", "Er", "Er", "Er", "Er", "Si", "Si", "Si", "Si", "Si", "Si", "Si", "Si", "Er", "Er", "Er", "Er", "Er", "Er", "Er", "Er", "Si", "Si", "Si", "Si"], "cartesian_positions_angstrom": [[3.554, 3.962, -14.245], [-0.431, 5.31, -14.025], [-5.617, 3.308, -13.973], [-1.581, 1.93, -13.92], [-1.916, 7.682, -13.264], [2.187, 6.387, -13.3], [-3.064, 4.414, -13.108], [1.092, 2.967, -13.022], [3.881, 3.771, -12.543], [1.6, 6.696, -11.305], [-1.436, 7.433, -11.102], [-0.3, 5.388, -11.05], [-1.588, 2.213, -10.802], [0.528, 2.867, -10.847], [-2.498, 4.314, -10.812], [-5.918, 3.087, -10.93], [4.641, 3.789, -10.5], [1.954, 6.445, -9.414], [-2.971, 3.872, -8.81], [0.438, 3.41, -8.815], [3.69, 5.494, -9.254], [-4.642, 2.899, -9.088], [0.359, 5.373, -8.955], [-1.39, 2.661, -8.421], [-2.965, 5.574, -7.76], [1.847, 2.771, -7.604], [-1.325, 0.777, -8.12], [-0.957, 6.173, -7.709], [-7.682, 2.699, -7.516], [3.352, 4.101, -7.72], [-5.776, 3.496, -7.643], [-4.812, 2.756, -5.576], [-3.148, 5.502, -5.587], [-1.573, 2.765, -5.317], [-0.018, 5.578, -5.582], [0.047, -0.012, -5.513], [1.603, 2.765, -5.568], [3.184, 5.466, -5.6], [-6.415, 3.722, -4.817], [3.208, 3.614, -4.868], [-3.17, 3.678, -4.917], [-1.648, 6.467, -4.823], [-1.587, 0.916, -4.93], [0.016, 3.702, -4.916], [1.621, 6.43, -4.88], [-6.377, 3.682, -2.917], [3.188, 3.682, -2.917], [-3.188, 3.682, -2.917], [-1.594, 6.443, -2.917], [-1.594, 0.92, -2.917], [0.0, 3.682, -2.917], [1.594, 6.443, -2.917], [-4.783, 2.761, -2.277], [-3.188, 5.522, -2.277], [-1.594, 2.761, -2.277], [0.0, 5.522, -2.277], [0.0, 0.0, -2.277], [1.594, 2.761, -2.277], [3.188, 5.522, -2.277], [-4.783, 2.761, -0.32], [-3.188, 5.522, -0.32], [-1.594, 2.761, -0.32], [0.0, 5.522, -0.32], [0.0, 0.0, -0.32], [1.594, 2.761, -0.32], [3.188, 5.522, -0.32], [-6.377, 3.682, 0.32], [3.188, 3.682, 0.32], [-3.188, 3.682, 0.32], [-1.594, 6.443, 0.32], [-1.594, 0.92, 0.32], [0.0, 3.682, 0.32], [1.594, 6.443, 0.32], [-6.377, 3.682, 2.277], [3.188, 3.682, 2.277], [-3.188, 3.682, 2.277], [-1.594, 6.443, 2.277], [-1.594, 0.92, 2.277], [0.0, 3.682, 2.277], [1.594, 6.443, 2.277], [-4.783, 2.761, 2.917], [-3.188, 5.522, 2.917], [-1.594, 2.761, 2.917], [0.0, 5.522, 2.917], [0.0, 0.0, 2.917], [1.594, 2.761, 2.917], [3.188, 5.522, 2.917], [-4.783, 2.758, 4.872], [-3.189, 5.523, 4.868], [-1.588, 2.755, 4.869], [0.001, 5.518, 4.87], [-0.002, 0.0, 4.87], [1.594, 2.758, 4.873], [3.19, 5.518, 4.87], [-6.379, 3.678, 5.506], [3.188, 3.678, 5.507], [-3.18, 3.68, 5.49], [-1.594, 6.443, 5.499], [-1.596, 0.916, 5.514], [0.001, 3.679, 5.511], [1.596, 6.438, 5.5], [-3.163, 3.676, 7.432], [-1.592, 6.446, 7.446], [1.602, 6.432, 7.452], [-6.382, 3.681, 7.463], [0.005, 3.676, 7.47], [3.175, 3.679, 7.465], [-1.606, 0.907, 7.475], [-4.758, 2.768, 8.041], [-0.007, 5.528, 8.083], [-3.185, 5.515, 8.068], [1.592, 2.75, 8.105], [-1.588, 2.75, 8.105], [6.371, 5.512, 8.11], [3.18, 5.511, 8.117], [-4.756, 2.72, 9.964], [-3.233, 5.539, 9.994], [0.041, 5.552, 10.034], [-0.028, 0.023, 10.067], [-1.528, 2.741, 10.066], [1.593, 2.721, 10.084], [3.116, 5.507, 10.106], [-6.343, 3.616, 10.65], [0.025, 3.713, 10.689], [3.184, 3.642, 10.709], [1.565, 6.502, 10.727], [-1.626, 6.429, 10.715], [-3.139, 3.688, 10.698], [-1.62, 0.906, 10.743], [-2.852, 3.83, 12.496], [-1.833, 6.269, 12.52], [-5.97, 2.868, 12.707], [0.291, 4.166, 12.874], [-2.141, 0.857, 12.924], [3.214, 3.231, 12.984], [1.284, 2.152, 13.348], [2.396, 5.2, 13.399], [-1.781, 6.813, 15.363], [-3.01, 3.396, 15.372], [0.988, 1.982, 15.478], [2.183, 5.457, 15.515], [-5.597, 2.351, 16.118], [-1.602, 0.958, 16.088], [-4.359, 5.787, 16.15], [-0.43, 4.412, 16.111], [0.164, 6.151, 17.714], [4.192, 4.761, 17.725], [-4.988, 4.061, 17.719], [-1.027, 2.692, 17.711], [-7.589, 3.033, 18.403], [-3.602, 1.663, 18.393], [1.583, 3.722, 18.4], [-2.406, 5.103, 18.376], [0.194, 6.121, 20.647], [4.153, 4.758, 20.684], [-4.989, 4.081, 20.665], [-1.004, 2.696, 20.643], [-7.54, 3.077, 21.292], [-3.606, 1.665, 21.342], [1.573, 3.705, 21.328], [-2.407, 5.056, 21.284]]}}, {"contact_face": "(111)", "contact_strains_percent": [3.0, -2.2], "area_angstrom2": 61.6, "formula": "Er20Ga56N61Si19", "electron_barrier_eV": 1.14, "hole_barrier_eV": 2.01, "interface_energy_J_per_m2": 0.69, "rough_electron_barrier_at_the_opposite_face_eV": 0.33, "k_mesh": [6, 2, 1], "largest_force_eV_per_angstrom": 0.099, "relaxation_settled": true, "thickest_mixed_layer_angstrom": 0.8, "contact_atoms": 39, "contact_atoms_over_3.6_angstrom_from_the_semiconductors": 22, "structure_from_the_learned_potential": {"lattice_angstrom": [[4.783, 2.761, 0.0], [-7.971, 8.284, 0.0], [-0.108, -0.331, 35.596]], "species": ["Er", "Er", "Si", "Si", "Si", "Si", "Er", "Er", "Si", "Si", "Er", "Er", "N", "N", "N", "N", "N", "Ga", "Ga", "Ga", "Ga", "N", "Ga", "N", "N", "N", "N", "Ga", "N", "Ga", "Ga", "Ga", "Ga", "Ga", "Ga", "Ga", "Ga", "N", "N", "N", "N", "N", "N", "N", "Ga", "Ga", "Ga", "Ga", "Ga", "Ga", "Ga", "N", "N", "N", "N", "N", "N", "N", "Ga", "Ga", "Ga", "Ga", "Ga", "Ga", "Ga", "N", "N", "N", "N", "N", "N", "N", "Ga", "Ga", "Ga", "Ga", "Ga", "Ga", "Ga", "N", "N", "N", "N", "N", "N", "N", "Ga", "Ga", "Ga", "Ga", "Ga", "Ga", "Ga", "N", "N", "N", "N", "N", "N", "N", "Ga", "Ga", "Ga", "Ga", "Ga", "Ga", "Ga", "N", "N", "N", "N", "N", "N", "N", "Ga", "Ga", "Ga", "Ga", "Ga", "Ga", "Ga", "N", "N", "N", "N", "N", "N", "N", "Si", "Er", "Er", "Er", "Er", "N", "Si", "Si", "Si", "Er", "Si", "Er", "Er", "Er", "Si", "Si", "Si", "Si", "Er", "Er", "Er", "Er", "Si", "Si", "Si", "Si", "Er", "Er"], "cartesian_positions_angstrom": [[-0.347, 7.705, -13.838], [1.292, 2.229, -13.834], [-0.167, 4.81, -13.611], [-6.544, 7.563, -13.675], [-2.52, 8.837, -11.94], [-0.838, 3.318, -11.856], [-2.56, 5.76, -11.431], [4.112, 3.181, -11.512], [-0.507, 7.884, -10.866], [1.438, 2.472, -10.849], [-5.284, 8.133, -11.127], [0.978, 5.365, -10.89], [-4.468, 6.392, -10.044], [-1.004, 6.473, -10.023], [1.082, 1.007, -10.014], [2.401, 3.686, -10.045], [-4.837, 8.297, -7.566], [-1.494, 6.446, -8.164], [-4.685, 6.429, -8.144], [1.468, 0.929, -8.134], [3.05, 3.69, -8.194], [0.085, 5.546, -7.472], [-3.195, 9.197, -7.872], [-1.607, 2.733, -7.477], [-1.557, 8.31, -7.525], [4.674, 2.76, -7.506], [-3.099, 5.566, -7.466], [-0.015, 3.687, -7.708], [1.568, 2.717, -7.4], [-3.074, 3.789, -8.362], [-4.804, 8.268, -5.515], [-3.154, 5.529, -5.527], [-1.571, 8.282, -5.508], [-1.626, 2.748, -5.488], [0.026, 5.558, -5.486], [-0.033, 0.007, -5.501], [1.6, 2.735, -5.445], [-6.392, 9.173, -4.887], [-4.768, 6.441, -4.902], [-3.196, 9.195, -4.926], [-3.178, 3.7, -4.87], [-1.578, 6.458, -4.883], [3.178, 3.678, -4.87], [-0.009, 3.683, -4.903], [-6.377, 9.204, -2.917], [-4.783, 6.443, -2.917], [-3.188, 9.204, -2.917], [-3.188, 3.682, -2.917], [-1.594, 6.443, -2.917], [3.188, 3.682, -2.917], [0.0, 3.682, -2.917], [-4.783, 8.284, -2.277], [-3.188, 5.522, -2.277], [-1.594, 8.284, -2.277], [-1.594, 2.761, -2.277], [0.0, 5.522, -2.277], [0.0, 0.0, -2.277], [1.594, 2.761, -2.277], [-4.783, 8.284, -0.32], [-3.188, 5.522, -0.32], [-1.594, 8.284, -0.32], [-1.594, 2.761, -0.32], [0.0, 5.522, -0.32], [0.0, 0.0, -0.32], [1.594, 2.761, -0.32], [-6.377, 9.204, 0.32], [-4.783, 6.443, 0.32], [-3.188, 9.204, 0.32], [-3.188, 3.682, 0.32], [-1.594, 6.443, 0.32], [3.188, 3.682, 0.32], [0.0, 3.682, 0.32], [-6.377, 9.204, 2.277], [-4.783, 6.443, 2.277], [-3.188, 9.204, 2.277], [-3.188, 3.682, 2.277], [-1.594, 6.443, 2.277], [3.188, 3.682, 2.277], [0.0, 3.682, 2.277], [-4.783, 8.284, 2.917], [-3.188, 5.522, 2.917], [-1.594, 8.284, 2.917], [-1.594, 2.761, 2.917], [0.0, 5.522, 2.917], [0.0, 0.0, 2.917], [1.594, 2.761, 2.917], [-4.783, 8.289, 4.881], [-3.193, 5.54, 4.857], [-1.593, 8.292, 4.875], [-1.596, 2.755, 4.859], [-0.008, 5.53, 4.853], [0.01, -0.001, 4.87], [1.603, 2.747, 4.855], [-6.378, 9.205, 5.546], [-4.781, 6.448, 5.538], [-3.187, 9.207, 5.532], [-3.195, 3.695, 5.473], [-1.6, 6.447, 5.519], [3.189, 3.671, 5.502], [0.01, 3.681, 5.466], [0.039, 3.677, 7.385], [-3.202, 3.718, 7.395], [-3.189, 9.217, 7.484], [3.188, 3.645, 7.443], [-1.61, 6.45, 7.466], [-4.778, 6.452, 7.496], [1.583, 0.925, 7.516], [-1.593, 2.78, 7.951], [0.014, 5.509, 8.035], [1.581, 2.784, 8.151], [-4.777, 8.291, 8.145], [-3.202, 11.045, 8.162], [-1.596, 8.288, 8.128], [-3.185, 5.508, 8.151], [-1.599, 2.74, 9.806], [0.021, 5.439, 9.93], [-4.771, 8.356, 10.092], [-1.618, 8.255, 10.07], [1.593, 2.842, 10.141], [4.745, 2.794, 10.146], [-3.107, 5.464, 10.126], [3.176, 3.826, 10.736], [1.593, 0.973, 10.701], [-4.732, 6.458, 10.696], [-1.507, 6.407, 10.684], [-3.165, 9.206, 10.83], [-0.12, 3.669, 10.818], [-3.201, 3.577, 10.789], [-4.9, 6.251, 12.432], [-0.257, 6.264, 12.614], [1.401, 1.128, 12.92], [-1.664, 2.935, 12.479], [-2.977, 8.862, 13.139], [-5.721, 7.458, 13.32], [-2.897, 5.63, 13.623], [3.409, 3.02, 13.802], [-3.736, 4.229, 15.368], [-5.112, 6.936, 15.509], [2.751, 1.612, 15.598], [1.275, 4.106, 15.594], [-1.686, 6.403, 16.208], [-0.046, 0.934, 16.324], [-1.558, 3.482, 16.394], [-3.082, 9.019, 16.397], [2.504, 4.776, 18.224], [-3.837, 7.519, 18.185], [2.688, 1.852, 18.455], [-3.713, 4.596, 18.366], [-0.266, 4.155, 19.0], [-6.619, 6.912, 18.989], [-0.094, 1.238, 19.218], [-1.695, 6.741, 19.17], [3.943, 2.509, 21.017], [-2.462, 5.245, 21.0], [-3.885, 7.846, 21.105], [-2.28, 2.336, 21.186]]}, "structure_relaxed_in_r2scan": {"lattice_angstrom": [[4.783, 2.761, 0.0], [-7.971, 8.284, 0.0], [-0.055, -0.292, 35.234]], "species": ["Er", "Er", "Si", "Si", "Si", "Si", "Er", "Er", "Si", "Si", "Er", "Er", "N", "N", "N", "N", "N", "Ga", "Ga", "Ga", "Ga", "N", "Ga", "N", "N", "N", "N", "Ga", "N", "Ga", "Ga", "Ga", "Ga", "Ga", "Ga", "Ga", "Ga", "N", "N", "N", "N", "N", "N", "N", "Ga", "Ga", "Ga", "Ga", "Ga", "Ga", "Ga", "N", "N", "N", "N", "N", "N", "N", "Ga", "Ga", "Ga", "Ga", "Ga", "Ga", "Ga", "N", "N", "N", "N", "N", "N", "N", "Ga", "Ga", "Ga", "Ga", "Ga", "Ga", "Ga", "N", "N", "N", "N", "N", "N", "N", "Ga", "Ga", "Ga", "Ga", "Ga", "Ga", "Ga", "N", "N", "N", "N", "N", "N", "N", "Ga", "Ga", "Ga", "Ga", "Ga", "Ga", "Ga", "N", "N", "N", "N", "N", "N", "N", "Ga", "Ga", "Ga", "Ga", "Ga", "Ga", "Ga", "N", "N", "N", "N", "N", "N", "N", "Si", "Er", "Er", "Er", "Er", "N", "Si", "Si", "Si", "Er", "Si", "Er", "Er", "Er", "Si", "Si", "Si", "Si", "Er", "Er", "Er", "Er", "Si", "Si", "Si", "Si", "Er", "Er"], "cartesian_positions_angstrom": [[-0.308, 7.706, -13.736], [1.324, 2.214, -13.72], [-0.111, 4.805, -13.546], [-6.488, 7.562, -13.558], [-2.527, 8.852, -11.807], [-0.794, 3.33, -11.787], [-2.565, 5.782, -11.364], [4.097, 3.208, -11.427], [-0.493, 7.892, -10.849], [1.452, 2.509, -10.848], [-5.276, 8.134, -11.036], [0.997, 5.394, -10.867], [-4.419, 6.385, -10.014], [-0.975, 6.467, -9.997], [1.107, 1.036, -9.997], [2.404, 3.708, -9.99], [-4.835, 8.304, -7.546], [-1.494, 6.454, -8.148], [-4.692, 6.434, -8.127], [1.47, 0.938, -8.117], [3.057, 3.698, -8.163], [0.078, 5.545, -7.444], [-3.2, 9.208, -8.063], [-1.59, 2.74, -7.449], [-1.57, 8.319, -7.516], [4.679, 2.759, -7.494], [-3.101, 5.573, -7.45], [-0.006, 3.696, -7.743], [1.566, 2.725, -7.38], [-3.069, 3.789, -8.352], [-4.796, 8.275, -5.539], [-3.156, 5.533, -5.529], [-1.585, 8.291, -5.531], [-1.619, 2.752, -5.491], [0.024, 5.558, -5.49], [-0.033, -0.006, -5.522], [1.595, 2.736, -5.445], [-6.392, 9.173, -4.876], [-4.774, 6.445, -4.891], [-3.2, 9.197, -4.899], [-3.175, 3.7, -4.857], [-1.577, 6.464, -4.869], [3.18, 3.677, -4.857], [-0.006, 3.687, -4.873], [-6.377, 9.204, -2.917], [-4.783, 6.443, -2.917], [-3.188, 9.204, -2.917], [-3.188, 3.682, -2.917], [-1.594, 6.443, -2.917], [3.188, 3.682, -2.917], [0.0, 3.682, -2.917], [-4.783, 8.284, -2.277], [-3.188, 5.522, -2.277], [-1.594, 8.284, -2.277], [-1.594, 2.761, -2.277], [0.0, 5.522, -2.277], [0.0, 0.0, -2.277], [1.594, 2.761, -2.277], [-4.783, 8.284, -0.32], [-3.188, 5.522, -0.32], [-1.594, 8.284, -0.32], [-1.594, 2.761, -0.32], [0.0, 5.522, -0.32], [0.0, 0.0, -0.32], [1.594, 2.761, -0.32], [-6.377, 9.204, 0.32], [-4.783, 6.443, 0.32], [-3.188, 9.204, 0.32], [-3.188, 3.682, 0.32], [-1.594, 6.443, 0.32], [3.188, 3.682, 0.32], [0.0, 3.682, 0.32], [-6.377, 9.204, 2.277], [-4.783, 6.443, 2.277], [-3.188, 9.204, 2.277], [-3.188, 3.682, 2.277], [-1.594, 6.443, 2.277], [3.188, 3.682, 2.277], [0.0, 3.682, 2.277], [-4.783, 8.284, 2.917], [-3.188, 5.522, 2.917], [-1.594, 8.284, 2.917], [-1.594, 2.761, 2.917], [0.0, 5.522, 2.917], [0.0, 0.0, 2.917], [1.594, 2.761, 2.917], [-4.788, 8.284, 4.887], [-3.195, 5.532, 4.867], [-1.595, 8.286, 4.883], [-1.599, 2.75, 4.867], [-0.011, 5.523, 4.863], [0.004, -0.003, 4.881], [1.6, 2.745, 4.868], [-6.381, 9.2, 5.535], [-4.783, 6.442, 5.527], [-3.191, 9.202, 5.515], [-3.196, 3.686, 5.472], [-1.601, 6.441, 5.513], [3.186, 3.671, 5.505], [0.003, 3.676, 5.464], [0.021, 3.665, 7.398], [-3.201, 3.701, 7.408], [-3.192, 9.21, 7.479], [3.18, 3.648, 7.467], [-1.61, 6.439, 7.476], [-4.781, 6.443, 7.499], [1.579, 0.92, 7.519], [-1.602, 2.776, 7.979], [0.013, 5.5, 8.029], [1.571, 2.776, 8.127], [-4.779, 8.285, 8.122], [-3.203, 11.034, 8.136], [-1.6, 8.28, 8.102], [-3.19, 5.498, 8.134], [-1.611, 2.73, 9.871], [0.019, 5.417, 9.94], [-4.775, 8.35, 10.087], [-1.623, 8.244, 10.061], [1.568, 2.836, 10.141], [4.732, 2.779, 10.144], [-3.116, 5.455, 10.122], [3.163, 3.785, 10.684], [1.585, 0.964, 10.666], [-4.741, 6.455, 10.658], [-1.512, 6.397, 10.641], [-3.164, 9.189, 10.805], [-0.135, 3.66, 10.815], [-3.216, 3.576, 10.804], [-4.924, 6.25, 12.403], [-0.265, 6.313, 12.576], [1.416, 1.163, 12.861], [-1.66, 3.047, 12.59], [-2.975, 8.93, 13.103], [-5.708, 7.518, 13.236], [-2.894, 5.683, 13.541], [3.436, 3.064, 13.66], [-3.701, 4.244, 15.253], [-5.086, 6.996, 15.395], [2.763, 1.657, 15.486], [1.327, 4.138, 15.513], [-1.655, 6.44, 16.064], [-0.022, 0.971, 16.172], [-1.478, 3.516, 16.189], [-3.047, 9.061, 16.227], [2.535, 4.829, 18.055], [-3.82, 7.556, 18.026], [2.739, 1.886, 18.302], [-3.647, 4.637, 18.207], [-0.236, 4.205, 18.768], [-6.597, 6.954, 18.787], [-0.042, 1.274, 19.005], [-1.627, 6.783, 18.951], [3.987, 2.543, 20.812], [-2.401, 5.274, 20.808], [-3.806, 7.883, 20.907], [-2.196, 2.375, 20.957]]}}, {"contact_face": "(001)", "contact_strains_percent": [3.1, -2.7], "area_angstrom2": 44.0, "formula": "Er16Ga41N46Si14", "electron_barrier_eV": 1.14, "hole_barrier_eV": 2.02, "interface_energy_J_per_m2": 0.67, "rough_electron_barrier_at_the_opposite_face_eV": -0.09, "depth_of_the_deepest_atom_whose_bonding_differs_from_the_bulks_angstrom": 5.2, "k_mesh": [6, 4, 1], "largest_force_eV_per_angstrom": 0.071, "relaxation_settled": true, "thickest_mixed_layer_angstrom": 1.5, "contact_atoms": 30, "contact_atoms_over_3.6_angstrom_from_the_semiconductors": 15, "structure_from_the_learned_potential": {"lattice_angstrom": [[4.783, 2.761, 0.0], [-6.377, 5.523, 0.0], [2.816, 1.229, 38.062]], "species": ["Si", "Si", "Er", "Er", "N", "N", "Si", "Si", "N", "Er", "N", "N", "Er", "Ga", "Ga", "N", "N", "Ga", "N", "N", "Ga", "N", "Ga", "Ga", "Ga", "Ga", "Ga", "Ga", "N", "N", "N", "N", "N", "Ga", "Ga", "Ga", "Ga", "Ga", "N", "N", "N", "N", "N", "Ga", "Ga", "Ga", "Ga", "Ga", "N", "N", "N", "N", "N", "Ga", "Ga", "Ga", "Ga", "Ga", "N", "N", "N", "N", "N", "Ga", "Ga", "Ga", "Ga", "Ga", "N", "N", "N", "N", "N", "Ga", "Ga", "Ga", "Ga", "Ga", "N", "N", "N", "N", "N", "Ga", "Ga", "Ga", "Ga", "Ga", "N", "N", "N", "N", "N", "Er", "Ga", "Er", "N", "Si", "Er", "Si", "Er", "Si", "Si", "Er", "Er", "Er", "Er", "Si", "Si", "Si", "Si", "Er", "Er", "Er", "Er", "Si", "Si"], "cartesian_positions_angstrom": [[-1.285, 5.839, -13.619], [1.915, 3.078, -13.681], [-2.994, 3.389, -13.54], [0.116, 0.778, -13.312], [-1.101, 2.375, -12.172], [-4.995, 5.397, -11.59], [2.354, 4.33, -11.499], [-0.305, 6.498, -11.358], [1.078, 5.487, -11.351], [-3.299, 6.718, -11.389], [-1.457, 5.878, -10.233], [2.242, 3.063, -10.36], [-0.334, 3.67, -10.587], [2.994, 3.511, -8.597], [-1.53, 6.272, -8.321], [-1.552, 2.679, -8.961], [4.657, 2.656, -7.736], [-3.013, 3.43, -7.886], [0.033, 5.382, -7.501], [-3.176, 5.386, -7.599], [1.543, 0.798, -7.84], [1.524, 2.682, -7.494], [-0.337, 3.387, -7.55], [-3.174, 5.492, -5.527], [-1.591, 2.794, -5.535], [0.003, 5.526, -5.486], [-0.066, -0.019, -5.582], [1.62, 2.771, -5.48], [-4.806, 6.411, -4.972], [-3.204, 3.69, -4.859], [-1.611, 6.445, -4.925], [3.198, 3.689, -4.892], [0.045, 3.701, -4.832], [-4.783, 6.443, -2.917], [-3.188, 3.682, -2.917], [-1.594, 6.443, -2.917], [3.188, 3.682, -2.917], [0.0, 3.682, -2.917], [-3.188, 5.522, -2.277], [-1.594, 2.761, -2.277], [0.0, 5.522, -2.277], [0.0, 0.0, -2.277], [1.594, 2.761, -2.277], [-3.188, 5.522, -0.32], [-1.594, 2.761, -0.32], [0.0, 5.522, -0.32], [0.0, 0.0, -0.32], [1.594, 2.761, -0.32], [-4.783, 6.443, 0.32], [-3.188, 3.682, 0.32], [-1.594, 6.443, 0.32], [3.188, 3.682, 0.32], [0.0, 3.682, 0.32], [-4.783, 6.443, 2.277], [-3.188, 3.682, 2.277], [-1.594, 6.443, 2.277], [3.188, 3.682, 2.277], [0.0, 3.682, 2.277], [-3.188, 5.522, 2.917], [-1.594, 2.761, 2.917], [0.0, 5.522, 2.917], [0.0, 0.0, 2.917], [1.594, 2.761, 2.917], [-3.189, 5.526, 4.865], [-1.592, 2.76, 4.864], [0.0, 5.525, 4.866], [0.001, 0.007, 4.862], [1.596, 2.765, 4.871], [-4.784, 6.444, 5.514], [-3.185, 3.682, 5.506], [-1.596, 6.451, 5.502], [3.193, 3.682, 5.52], [-0.004, 3.684, 5.509], [-1.597, 6.468, 7.44], [-3.172, 3.678, 7.447], [1.591, 0.924, 7.46], [-0.018, 3.679, 7.454], [3.197, 3.678, 7.472], [-0.007, 5.539, 8.066], [1.583, 2.771, 8.084], [-3.178, 5.524, 8.085], [-1.599, 2.75, 8.128], [-6.363, 5.522, 8.145], [-0.026, 5.56, 9.974], [-3.177, 5.524, 10.002], [1.542, 2.822, 10.011], [-1.583, 2.675, 10.096], [-6.306, 5.55, 10.111], [-3.192, 3.695, 10.675], [-0.034, 3.725, 10.689], [1.653, 0.976, 10.73], [3.191, 3.607, 10.765], [-1.612, 6.427, 10.845], [3.006, 1.826, 12.323], [-3.418, 3.511, 12.619], [-0.834, 4.592, 12.615], [-3.114, 5.287, 13.414], [0.84, 2.665, 14.705], [-5.096, 5.187, 14.717], [-2.256, 5.682, 14.928], [-2.123, 2.27, 14.887], [-3.242, 4.302, 16.758], [-0.004, 1.541, 16.707], [-0.225, 4.661, 16.718], [2.936, 1.996, 16.788], [-5.263, 5.143, 18.677], [-2.07, 2.384, 18.67], [-2.261, 5.539, 18.664], [0.918, 2.778, 18.7], [-3.243, 4.309, 20.601], [-0.049, 1.534, 20.591], [-0.246, 4.702, 20.599], [2.965, 1.927, 20.582], [-5.261, 5.155, 22.544], [-2.084, 2.384, 22.49], [-2.284, 5.543, 22.582], [0.93, 2.729, 22.504]]}, "structure_relaxed_in_r2scan": {"lattice_angstrom": [[4.783, 2.761, 0.0], [-6.377, 5.523, 0.0], [2.973, 1.138, 37.663]], "species": ["Si", "Si", "Er", "Er", "N", "N", "Si", "Si", "N", "Er", "N", "N", "Er", "Ga", "Ga", "N", "N", "Ga", "N", "N", "Ga", "N", "Ga", "Ga", "Ga", "Ga", "Ga", "Ga", "N", "N", "N", "N", "N", "Ga", "Ga", "Ga", "Ga", "Ga", "N", "N", "N", "N", "N", "Ga", "Ga", "Ga", "Ga", "Ga", "N", "N", "N", "N", "N", "Ga", "Ga", "Ga", "Ga", "Ga", "N", "N", "N", "N", "N", "Ga", "Ga", "Ga", "Ga", "Ga", "N", "N", "N", "N", "N", "Ga", "Ga", "Ga", "Ga", "Ga", "N", "N", "N", "N", "N", "Ga", "Ga", "Ga", "Ga", "Ga", "N", "N", "N", "N", "N", "Er", "Ga", "Er", "N", "Si", "Er", "Si", "Er", "Si", "Si", "Er", "Er", "Er", "Er", "Si", "Si", "Si", "Si", "Er", "Er", "Er", "Er", "Si", "Si"], "cartesian_positions_angstrom": [[-1.398, 5.89, -13.436], [1.782, 3.127, -13.472], [-3.112, 3.468, -13.382], [-0.008, 0.85, -13.12], [-1.214, 2.423, -12.034], [-5.157, 5.5, -11.361], [2.21, 4.384, -11.402], [-0.447, 6.576, -11.28], [0.984, 5.609, -11.128], [-3.452, 6.782, -11.273], [-1.614, 5.894, -10.18], [2.098, 3.12, -10.247], [-0.478, 3.758, -10.533], [2.897, 3.546, -8.532], [-1.644, 6.31, -8.303], [-1.643, 2.735, -8.883], [4.583, 2.689, -7.69], [-3.235, 3.518, -8.164], [-0.046, 5.406, -7.515], [-3.271, 5.391, -7.599], [1.458, 0.844, -8.021], [1.455, 2.698, -7.448], [-0.398, 3.403, -7.511], [-3.201, 5.49, -5.555], [-1.558, 2.79, -5.503], [0.004, 5.531, -5.501], [-0.068, -0.017, -5.6], [1.61, 2.757, -5.479], [-4.812, 6.405, -4.936], [-3.193, 3.686, -4.872], [-1.621, 6.439, -4.929], [3.194, 3.683, -4.878], [0.064, 3.721, -4.798], [-4.783, 6.443, -2.917], [-3.188, 3.682, -2.917], [-1.594, 6.443, -2.917], [3.188, 3.682, -2.917], [0.0, 3.682, -2.917], [-3.188, 5.522, -2.277], [-1.594, 2.761, -2.277], [0.0, 5.522, -2.277], [0.0, 0.0, -2.277], [1.594, 2.761, -2.277], [-3.188, 5.522, -0.32], [-1.594, 2.761, -0.32], [0.0, 5.522, -0.32], [0.0, 0.0, -0.32], [1.594, 2.761, -0.32], [-4.783, 6.443, 0.32], [-3.188, 3.682, 0.32], [-1.594, 6.443, 0.32], [3.188, 3.682, 0.32], [0.0, 3.682, 0.32], [-4.783, 6.443, 2.277], [-3.188, 3.682, 2.277], [-1.594, 6.443, 2.277], [3.188, 3.682, 2.277], [0.0, 3.682, 2.277], [-3.188, 5.522, 2.917], [-1.594, 2.761, 2.917], [0.0, 5.522, 2.917], [0.0, 0.0, 2.917], [1.594, 2.761, 2.917], [-3.194, 5.523, 4.874], [-1.597, 2.756, 4.874], [-0.004, 5.522, 4.875], [-0.004, 0.005, 4.871], [1.592, 2.763, 4.882], [-4.788, 6.442, 5.506], [-3.189, 3.68, 5.499], [-1.6, 6.449, 5.492], [3.188, 3.679, 5.514], [-0.009, 3.682, 5.502], [-1.605, 6.466, 7.444], [-3.177, 3.674, 7.456], [1.583, 0.923, 7.468], [-0.028, 3.674, 7.463], [3.191, 3.676, 7.486], [-0.016, 5.537, 8.047], [1.575, 2.769, 8.07], [-3.185, 5.524, 8.067], [-1.607, 2.745, 8.118], [-6.368, 5.518, 8.131], [-0.022, 5.561, 9.969], [-3.19, 5.51, 10.006], [1.528, 2.818, 10.021], [-1.598, 2.672, 10.122], [-6.317, 5.546, 10.124], [-3.208, 3.684, 10.652], [-0.054, 3.731, 10.666], [1.644, 0.974, 10.714], [3.179, 3.594, 10.745], [-1.624, 6.42, 10.832], [3.0, 1.808, 12.303], [-3.383, 3.484, 12.651], [-0.893, 4.666, 12.55], [-3.123, 5.33, 13.369], [0.88, 2.672, 14.605], [-5.028, 5.214, 14.678], [-2.194, 5.78, 14.845], [-2.032, 2.258, 14.847], [-3.16, 4.295, 16.646], [0.084, 1.565, 16.624], [-0.16, 4.681, 16.593], [3.006, 2.018, 16.706], [-5.187, 5.149, 18.541], [-1.998, 2.406, 18.538], [-2.184, 5.561, 18.544], [1.009, 2.839, 18.575], [-3.215, 4.264, 20.456], [-0.019, 1.485, 20.417], [-0.21, 4.684, 20.466], [3.002, 1.901, 20.434], [-5.216, 5.143, 22.366], [-2.034, 2.373, 22.295], [-2.214, 5.55, 22.401], [0.963, 2.719, 22.32]]}}], "notes_on_the_results": {"notes": ["in cell 3 one or more of the contact's atoms have at least four N neighbours, as in their nitride, which the mixed layer's thickness can miss; the barrier is that of this reacted interface", "in cells 1, 2 and 3 the two interfaces together hold much more N than the semiconductor's formula gives, as the search could add and remove atoms; a real contact with less N to draw on could have another barrier", "in 2 of its 3 cells the two crystals have mixed, so the interface isn't abrupt: the barrier there is that of the mixed layer found, and not of the contact's own crystal and face, and the interface energy includes the heat of that reaction, as far as this thin cell and short search let it go", "the search could add or remove atoms at the chemical potentials given, as if from a reservoir, and the interface energy includes what that gained; had the two crystals been their only source, with pure elements left over, the same cells would give 1.44 J/m², or less if those elements reacted in turn", "the bulk lattices, and any relaxation that isn't's, with its printed forces, are from older builds, which hold a lanthanide's 4f shell in the core by other PAW files: pslibrary's, with an added f projector"]}, "run_times": ["structure search with the learned potential PET-MAD, 5 runs (117 to 180 atoms): 435 to 1,147 s each on 16 vCPUs (AMD EPYC, Intel Xeon).", "r²SCAN relaxation in our DFT code, 3 runs (117 to 161 atoms): 201 to 310 s each on 16 vCPUs (AMD EPYC).", "r²SCAN single point of a contact's cell in our DFT code (161 atoms): 68 s on 32 vCPUs (AMD EPYC).", "r²SCAN single point of the bulk semiconductor in our DFT code (4 atoms): 3 s on 16 vCPUs (AMD EPYC).", "r²SCAN single points of the bulk references in our DFT code, 2 runs (4 atoms): 4 to 8 s each on 8 vCPUs (AMD EPYC, Intel Xeon).", "r²SCAN single points of the bulk references in our DFT code, 4 runs (2 to 4 atoms): 4 to 7 s each on 16 vCPUs (AMD EPYC, Intel Xeon).", "r²SCAN single point of a contact's cell in our DFT code, 2 runs (117 to 156 atoms): 70 to 77 s each on 16 vCPUs (AMD EPYC)."]}